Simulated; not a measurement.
{"formula": "NaTl3Pu2Se6", "space_group": "C2/m", "property": "relaxed structure and formation energy", "method": {"name": "r²SCAN+rVV10", "program": "dft", "known_error": "On compounds of Pa to Cm in our tests, with or without rVV10, it missed over 50 measured formation enthalpies by 0.07 to 0.08 eV per atom and 147 volumes by 2.2% on average."}, "notes": ["A learned potential took the relaxation's first steps, and DFT finished it. No distortion of lower symmetry was looked for, except any that an order of spins or orbitals brings, so the crystal may be unstable against one.", "The values with spin–orbit coupling rest on a further run, with no atom moved and the spins started along c. All the others leave it out. With Pa to Cm we haven't tested the coupling's effect on the formation energy against measurement, and it can differ much between functionals and between programs.", "The hull is built from a list of measured and predicted phases of these elements, in the same method. Most of those were relaxed by a learned potential and then loosely by DFT, which in a few left the potential's cell as it was.", "In our tests the cohesive energies of Th to Cm missed by up to 1 eV per atom.", "Without spin–orbit coupling, which lowers free atoms of Tl, Pb, Bi and Po, the cohesive energy is too high.", "The density takes Pu's mass number as 244.", "A label such as Tl1 counts that element's sites, in the structure's order.", "The formation energy is relative to bcc Na, hcp Tl, distorted δ-Pu (not its usual form, antiferromagnetic in r²SCAN+rVV10, unlike the real metal) and trigonal Se.", "Our list of phases has no other structure of this formula, so none was compared.", "A partly filled 5f shell has several states in r²SCAN, and a calculation can end in one that is up to 0.1 eV per atom above the lowest, with another gap and another ranking of the magnetic orders.", "The moments on plutonium are the spins alone, without the orbital moment, which opposes the spin and is usually as large or larger. The real moments on plutonium, and their order, may be quite different, or they may vanish. With five 5f electrons plutonium's real moment is about 1 μB at most, and with six it is zero, so a larger spin here doesn't mean a larger real moment.", "Plutonium has no stable isotope, so this crystal is radioactive.", "r²SCAN+rVV10 can choose the wrong magnetic order, or give one to a crystal that really has none."], "caution": "Some of these results are doubtful; see the notes after them.", "structure": {"cell": {"a": 7.29, "b": 12.547, "c": 7.914, "beta": 107.41}, "sites": [["Na", "2a", 0, 0, 0], ["Tl", "2d", 0, 0.5, 0.5], ["Tl", "4h", 0, 0.1579, 0.5], ["Pu", "4g", 0, 0.3318, 0], ["Se", "4i", 0.2873, 0, 0.7995], ["Se", "8j", 0.2494, 0.1783, 0.2138]], "relaxed_in": "r²SCAN+rVV10", "before_relaxation": {"source": "a calculated one from the Alexandria database", "space_group": "C2/m", "cell": {"a": 7.338, "b": 12.673, "c": 8.006, "beta": 107.43}, "sites": [["Na", "2a", 0, 0, 0], ["Tl", "2d", 0, 0.5, 0.5], ["Tl", "4h", 0, 0.1589, 0.5], ["Pu", "4g", 0, 0.3323, 0], ["Se", "4i", 0.2911, 0, 0.8007], ["Se", "8j", 0.2499, 0.1801, 0.2097]]}}, "values": {"formation_energy_eV_per_atom": -1.177, "energy_above_hull_meV_per_atom": 7, "cohesive_energy_eV_per_atom": 3.83, "band_gap_eV": 0.35, "gap_is_direct": true, "least_direct_gap_eV": 0.35, "density_g_per_cm3": 7.68, "volume_Å3_per_atom": 28.78, "magnetic_order": "antiferromagnetic", "kind_of_order_is_decided_in_this_method": true, "net_moment_μB_per_formula_unit": 0.0, "formation_energy_with_spin_orbit_eV_per_atom": -1.154, "band_gap_with_spin_orbit_eV": 0.34, "dimensions_of_bonding": 3, "is_polar": false, "nearest_neighbours_Å": {"Pu–Se": 2.81, "Na–Se": 2.98, "Tl–Se": 3.2}, "neighbours": {"Na": "6 Se (2 at 2.98 and 4 at 3.05 Å) [NaSe₆ octahedron, angles 84 to 96°]", "Tl1": "6 Se (2 at 3.20 and 4 at 3.32 Å) [TlSe₆ octahedron, angles 78 to 102°]", "Tl2": "6 Se (2 at 3.20 and 4 at 3.31 Å) [TlSe₆ octahedron, angles 77 to 106°]", "Pu": "6 Se (2 at 2.81 and 4 at 2.84 Å) [PuSe₆ octahedron, angles 83 to 94°]", "Se1": "2 Pu at 2.81 Å, 1 Na at 2.98 Å and 3 Tl (1 at 3.20 and 2 at 3.31 Å)", "Se2": "2 Pu at 2.84 Å, 1 Na at 3.05 Å and 3 Tl (1 at 3.20, 1 at 3.31 and 1 at 3.32 Å)"}, "shortest_distances_of_other_pairs_Å": {"Tl–Tl": 3.96}, "lowest_mixture_of_other_formulas": [{"formula": "Tl4PuSe4", "space_group": "C2/m", "share_of_atoms": 0.562, "formation_energy_eV_per_atom": -0.864, "structure_is_from": "Alexandria"}, {"formula": "NaPuSe2", "space_group": "R-3m", "share_of_atoms": 0.167, "formation_energy_eV_per_atom": -1.763, "structure_is_by_analogy": true}, {"formula": "Pu2Se5", "space_group": "P4_2/nmc", "share_of_atoms": 0.146, "formation_energy_eV_per_atom": -1.448, "structure_is_by_analogy": true}, {"formula": "Na2PuSe3", "space_group": "C2/m", "share_of_atoms": 0.125, "formation_energy_eV_per_atom": -1.537, "structure_is_from": "Alexandria"}], "energy_above_that_mixture_meV_per_atom": 7}, "notes_on_the_results": {"notes": ["Through its 6 Se, Na shares edges with 6 Tl and 6 Pu, and corners with 6 Tl. Through its 6 Se, each Tl shares edges with 2 Na, 6 Tl and 4 Pu, and corners with 2 Na and 4 Pu. Through its 6 Se, Pu shares edges with 3 Na, 6 Tl and 3 Pu, and corners with 6 Tl.", "In its magnetic order, a distortion strains the crystal by up to 1.0% and shifts atoms by up to 0.01 Å, which is averaged out in the structure that is given.", "Its gap is called direct or indirect in the zone of the magnetic cell, which is twice as large as the crystal's primitive cell and folds its bands. r²SCAN puts the filled 5f levels of plutonium too high and the empty ones too low, so the real gap may be much wider than r²SCAN's.", "Spin–orbit coupling changes the gap by at most a third, and on average narrows the direct gaps by under a third of the least one, so the bands are taken not to be inverted by it. Its band edges weren't searched for again with spin–orbit coupling, so its gap with that may be too wide."]}, "run_times": {"relaxation_and_ground_state": ["The learned potential PET-OMat, first guess at the structure, which DFT may not use (12 atoms): 9 s on 4 vCPUs (AMD EPYC).", "r²SCAN+rVV10 single point (12 atoms, 24 k-points, spin-polarised): 6.4 min on 4 vCPUs (Intel Xeon).", "r²SCAN+rVV10 single point, 14 runs (spin-polarised): from 20 s (12 atoms, 63 k-points, light settings) to 10 min (12 atoms, 128 k-points) on 16 vCPUs, summing to 29 min.", "r²SCAN+rVV10 relaxation, 4 runs (spin-polarised): from 5.6 min (12 atoms, 63 k-points, 7 steps) to 20 min (24 atoms, 32 k-points, 10 steps) on 16 vCPUs (Intel Xeon), summing to 50 min.", "r²SCAN+rVV10 single point with band energies, 3 runs (24 atoms, spin-polarised): from 12 min (24 k-points, bands at 13 k-points) to 22 min (75 k-points, bands at 141 k-points) on 16 vCPUs (Intel Xeon), summing to 51 min.", "r²SCAN+rVV10+SOC single point with band energies (24 atoms, 24 k-points, bands at 13 k-points): 34 min on 16 vCPUs (Intel Xeon).", "Together these used 44 vCPU-hours."]}}